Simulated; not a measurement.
{"formula": "ErFe2Ge2", "space_group": "I4/mmm", "property": "orbital make-up of the electronic states", "method": {"name": "r²SCAN, with Löwdin's projections of the states", "program": "our DFT code", "known_error": "In our tests on 61 crystals, our DFT code and VASP agreed within 0.05 eV on a centre and 1 point on a share nine times in ten, but another choice of orbitals often changes a share by 10 to 60% of itself, and typically moves a centre by 0.1 eV, or by 0.3 for an early metal's d and 0.7 for a metal's p."}, "notes": ["Our DFT code projects the states on free atoms' orbitals, made orthogonal by Löwdin's method, and our own script averages over energy, so counts and shares are approximate.", "A shell's centre is the mean energy of the middle 80% of its filled states, over all its element's atoms, and its marks are the means around their 10% and 90% points. Its count includes its share of the bonds, so a formally empty shell has one too.", "Energies are from the Fermi level, and states are counted down to −12 eV, or −17 for Er 5d, Ge 4s and Ge 4p. A shell may have gaps between its marks, so its centre is a mean and needn't be a level. Weight in a distant band can pull a mark far out, and the centre too.", "Densities of states are of both spins, and are converged to about 5%, except beside narrow peaks and in dips. Those at the Fermi level are averaged over about 0.1 eV, so beside a steep edge they take in its tail.", "The rest of the states lies in shells that aren't named, such as most elements' outer s, or in no orbital, as between the atoms. Most metals' empty p shells aren't projected on, so their neighbours' counts and shares take in part of that weight.", "The d shell of Er is wide enough to take in part of the neighbours' states, so its weight in the filled states and at the Fermi level can be too high.", "The remaining notes are on the crystal's structure and ground state.", "Er is calculated as trivalent, with its 4f electrons held in the core, so their moment and levels are left out. Its PAW file is pslibrary's, regenerated with an added f projector that was set by agreement with VASP.", "r²SCAN can give a metal moments that are too large, or that the real one lacks, and can choose the wrong order."], "values": {"filled_shells": {"Er 5d": {"electrons_per_atom": 2.3, "centre_eV": -2.93, "lower_mark_eV": -8.8, "upper_mark_eV": -0.5}, "Fe 3d": {"electrons_per_atom": 6.7, "centre_eV": -2.78, "lower_mark_eV": -4.5, "upper_mark_eV": -0.7}, "Ge 4s": {"electrons_per_atom": 1.3, "centre_eV": -9.51, "lower_mark_eV": -11.2, "upper_mark_eV": -5.1}, "Ge 4p": {"electrons_per_atom": 3.2, "centre_eV": -3.53, "lower_mark_eV": -6.5, "upper_mark_eV": -1.1}}, "states_at_the_fermi_level_per_eV_per_atom": 0.31, "mean_states_per_eV_per_atom_in_ranges_from_the_fermi_level": {"−1.5 to 0 eV": 0.68, "−0.3 to 0 eV": 0.42, "0 to 0.3 eV": 0.27, "0 to 1.5 eV": 0.66}, "shares_at_the_fermi_level_percent": {"Fe 3d": 51, "Er 5d": 22, "Ge 4p": 19, "Ge 4s": 2, "the rest": 6}, "states_at_the_fermi_level_per_eV_per_atom_of_its_element": {"Er 5d": 0.35, "Fe 3d": 0.4, "Ge 4s": 0.015, "Ge 4p": 0.15}}, "structure": {"cell": {"a": 3.887, "c": 10.851}, "sites": [["Er", "2a", 0, 0, 0], ["Fe", "4d", 0, 0.5, 0.25], ["Ge", "4e", 0, 0, 0.3867]], "relaxed_in": "r²SCAN", "starting_structure": "a calculated one from the Materials Project"}, "ground_state": {"method": "r²SCAN", "program": "our DFT code", "energy_above_hull_meV_per_atom": 0, "magnetic_order_without_4f_moments": "ferromagnetic"}, "notes_on_the_results": {"notes": ["Within 1.5 eV of the Fermi level the density of states, per eV and atom and averaged over about 0.1 eV, is highest (1.31) at +1.15 eV. Within 1.5 eV of the Fermi level it is lowest (0.25) at +0.20 eV."]}, "run_times": {"this_property": ["Our DFT code, r²SCAN single point with density of states (5 atoms, 10×10×10 k-mesh, 18×18×18 k-mesh for the density of states, spin-polarised): 19 s on 16 vCPUs (AMD EPYC)."]}}